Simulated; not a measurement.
{"formula": "Ba2Ni3", "space_group": "P-3m1", "property": "magnetic moments under pressure", "method": {"name": "r²SCAN+rVV10, from cells of slightly less and more volume with the shape and atoms relaxed, at 0 K", "program": "dft", "known_error": "In our tests of r²SCAN on three strongly magnetic metals, the net moment's fall with pressure was within 12% of the measured one in two of them, but three times too small in YFe₂, and in 29 crystals whose d ln m/d ln V was 1 or more, another meta-GGA found no magnetic order in half, and typically differed by a factor of two in the rest."}, "notes": ["Its molecules, chains or layers are only weakly bound to one another, so the modulus, and any slope per GPa, is rough."], "caution": "Some of these results are doubtful; see the notes after them.", "values": {"log_moment_slope_with_log_volume": 0.25, "hydrostatic_bulk_modulus_GPa": 28.6}, "structure": {"cell": {"a": 4.142, "c": 9.151}, "sites": [["Ba", "2d", "1/3", "2/3", 0.2684], ["Ni", "1a", 0, 0, 0], ["Ni", "2d", "1/3", "2/3", 0.9695]], "relaxed_in": "r²SCAN+rVV10", "starting_structure": "a calculated one from the Open Quantum Materials Database"}, "ground_state": {"method": "r²SCAN+rVV10", "program": "dft", "energy_above_hull_meV_per_atom": 0, "magnetic_order": "ferromagnetic", "kind_of_order_is_decided_in_this_method": false}, "notes_on_the_results": {"notes": ["With 2% less and more volume (steps of 0.02 in ln V), and the shape and atoms relaxed, in the same magnetic order, the pressure changes by +0.60 and −0.54 GPa, which is a bulk modulus of 28.6 GPa. Each 1% of volume changes a by 0.18% and c by 0.64%.", "The integral of the spin density's size, which is 0.21 μB per atom, changes by −0.32% when squeezed and by +0.70% when stretched, so d ln m/d ln V is 0.25. The net moment changes by −0.005 and +0.002 μB per formula unit.", "Its elastic constants didn't settle whether the structure is mechanically stable, and these results are for it with its symmetry kept.", "The remaining notes are on the crystal's structure and ground state.", "The magnetic order is undecided, since the lowest states are too close to rank with confidence. DFT often gives a metal weak moments that the real one lacks, so this one's may not be real."]}, "run_times": {"this_property": ["r²SCAN+rVV10 relaxation in a fixed cell, 5 runs (5 atoms, 882 k-points, spin-polarised): from 14 s (1 step) to 35 s (4 steps) on 16 vCPUs (AMD EPYC), summing to 2.1 min."]}}